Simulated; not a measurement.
{"material": "amorphous Ti₆₈Nb₃₂ oxide", "family": "optical oxide films and glasses", "design": {"base": "Ti", "second": "Nb", "second_percent": 32, "third": null, "third_percent": 0, "fourth": null, "fourth_percent": 0}, "nominal_atomic_percent": {"Nb": 10.13, "O": 68.35, "Ti": 21.52}, "method": "One cell of this glass, which learned potentials quenched from the melt and DFT then relaxed. One cell's values scatter about the glass's. Springs kept the hot anions from pairing. So fast a quench leaves more disorder than a real glass has, and the composition may really crystallise or unmix. VASP then calculated the cells in r²SCAN+rVV10 at one k-point, without spin. A cell counts as relaxed if no force is over 0.15 eV/Å. A learned potential proposes how the ions follow a strain or a field, and directions in which it slides are pinned. That can leave one cell's modulus a fifth too high. The moduli are Voigt's averages, an upper bound. Neighbours are counted within 1.32 times the cation's usual distance to its three nearest anions, and their means are over the cations. The mean bond length averages each kind of bond's median. The formation energy is from the elements' crystals and molecules, whose runs had their own cutoff and k-meshes, with no correction. The electrons' responses are plain r²SCAN's. The spectrum is of independent electrons on a finer mesh, with the empty bands raised by HSE06's shift. Tauc's line is fitted where α is 30,000 to 200,000 per cm, and no gap is given where it ends well below the cells' lowest transitions. The index is at 633 nm, from ε∞ in a finite field, with that spectrum's dispersion.", "check_against_measurements": {"summary": "Against measurements on dense films and bulk glasses of oxides and oxynitrides, this method's mean error, and its root-mean-square error in a change, were: density 1% low and 5% (45 cases); Young's modulus 18% low and 21% (29 cases); index 1% high and 3% (34 cases); dielectric constant κ 3% low and 37% (76 cases); Tauc gap 13% low and 23% (31 cases, and 1 with no value). Over amorphous materials of all sorts, they were 1% high and 2% for 50 bond lengths, and 1% high and 13% for 53 coordination numbers. No formation energy or thermal conductivity was compared.", "properties": {"density": {"bar": "met", "least_change_taken_as_resolved": "12%"}, "Young's modulus": {"bar": "missed, with an error in a change of 21% (23% among films), against a bar of 11% and 64% for predicting no change", "least_change_taken_as_resolved": "26%"}, "refractive index": {"bar": "missed, with an error in a change of 4.1% among films, against a bar of 3.5% and 19% for predicting no change", "least_change_taken_as_resolved": "7%"}, "dielectric constant κ": {"bar": "missed, with an error in a change of 37% (45% among films), against a bar of 15% and 90% for predicting no change", "least_change_taken_as_resolved": "57%"}, "Tauc gap": {"bar": "missed, with an error in a change of 23%, against a bar of 9% and 39% for predicting no change", "least_change_taken_as_resolved": "26%"}, "mean bond length": {"bar": "missed, with an error in a change of 2.7% among films, against a bar of 2% and 22% for predicting no change", "least_change_taken_as_resolved": "4%"}, "mean coordination number": {"bar": "missed, with an error in a change of 13% (15% among films), against a bar of 10% and 69% for predicting no change", "least_change_taken_as_resolved": "17%"}}}, "atoms_in_the_cell": {"Nb": 10, "O": 69, "Ti": 22}, "density_g_per_cm3": 4.118, "youngs_modulus_gpa": 105.611, "mean_coordination": 5.688, "mean_bond_length_angstrom": 1.937, "formation_energy_ev_per_atom": -3.134, "bulk_modulus_gpa": 88.224, "shear_modulus_gpa": 40.604, "failures": [], "structure_from_the_learned_potential": {"cubic_cell_side_angstrom": 10.722, "positions_angstrom": {"Nb": [[9.183, 7.027, 5.385], [10.653, 7.3, 9.659], [4.435, 9.746, 4.677], [10.535, 3.143, 5.184], [8.113, 10.712, 4.752], [2.422, 1.42, 3.92], [5.827, 8.252, 1.675], [4.4, 3.566, 0.716], [9.583, 5.334, 2.463], [9.591, 1.974, 2.41]], "O": [[1.253, 2.478, 10.263], [3.42, 2.966, 4.379], [1.597, 4.377, 8.051], [9.009, 6.818, 10.222], [7.69, 8.286, 2.009], [3.314, 5.668, 3.935], [10.134, 3.664, 1.278], [8.927, 8.832, 4.59], [0.418, 7.106, 5.307], [7.981, 7.075, 6.764], [5.376, 1.782, 8.624], [3.021, 8.196, 5.185], [10.021, 7.146, 2.37], [2.891, 0.527, 7.923], [3.846, 1.446, 0.115], [1.437, 8.018, 0.029], [10.314, 9.082, 9.094], [5.794, 6.436, 2.322], [7.727, 2.623, 8.157], [0.14, 0.782, 8.279], [5.346, 7.211, 8.116], [3.179, 8.445, 8.314], [0.635, 9.557, 6.373], [7.44, 5.37, 8.736], [4.788, 9.476, 6.446], [5.426, 6.712, 5.669], [0.872, 2.551, 3.444], [4.027, 8.066, 0.728], [10.233, 9.379, 0.95], [4.945, 4.579, 7.655], [4.427, 0.776, 3.837], [9.616, 1.396, 4.415], [5.955, 10.207, 1.609], [9.386, 3.736, 3.691], [5.882, 4.508, 0.159], [8.465, 6.049, 4.064], [2.765, 2.752, 1.994], [0.446, 9.387, 3.337], [3.382, 5.035, 1.472], [2.28, 0.178, 2.34], [8.848, 0.593, 9.702], [1.273, 4.395, 5.15], [8.154, 5.305, 1.327], [4.85, 8.383, 3.425], [9.699, 4.09, 9.176], [2.853, 6.179, 6.922], [5.456, 2.454, 2.04], [7.027, 1.599, 3.89], [7.176, 4.408, 6.478], [3.406, 6.314, 9.792], [2.516, 10.522, 5.008], [5.554, 2.18, 5.953], [5.702, 4.36, 4.085], [1.668, 10.487, 10.639], [5.06, 9.793, 9.575], [9.826, 5.003, 6.239], [6.46, 9.996, 4.675], [6.267, 7.397, 10.572], [0.001, 1.103, 1.298], [0.94, 5.667, 10.641], [8.051, 2.043, 1.333], [8.365, 0.183, 6.629], [2.179, 7.796, 2.323], [0.891, 5.216, 2.605], [1.277, 1.777, 5.714], [9.738, 2.64, 6.84], [0.203, 6.649, 7.97], [3.571, 3.661, 9.765], [8.546, 10.712, 2.716]], "Ti": [[2.083, 1.388, 0.75], [10.467, 10.563, 10.078], [0.273, 3.966, 10.38], [5.362, 2.624, 4.182], [5.981, 3.018, 7.433], [9.321, 8.877, 2.476], [8.709, 4.217, 7.647], [2.502, 6.706, 0.865], [4.489, 8.055, 9.596], [1.402, 0.406, 6.973], [3.946, 7.796, 6.852], [1.396, 9.297, 1.612], [2.287, 4.342, 3.201], [1.148, 5.542, 6.723], [8.986, 1.22, 7.995], [3.314, 4.994, 8.544], [7.263, 5.866, 10.501], [6.397, 6.009, 7.098], [5.038, 6.076, 3.935], [4.208, 0.602, 9.203], [6.712, 1.07, 2.106], [1.268, 8.756, 4.905]]}}, "structure_relaxed_by_dft": {"cubic_cell_side_angstrom": 10.756, "positions_angstrom": {"Nb": [[9.225, 7.029, 5.405], [10.692, 7.278, 9.683], [4.46, 9.784, 4.697], [10.558, 3.162, 5.204], [8.155, 10.722, 4.766], [2.419, 1.418, 3.954], [5.835, 8.288, 1.678], [4.397, 3.605, 0.719], [9.588, 5.339, 2.477], [9.598, 1.959, 2.44]], "O": [[1.196, 2.453, 10.288], [3.422, 2.988, 4.351], [1.637, 4.38, 8.016], [9.049, 6.813, 10.264], [7.709, 8.344, 1.976], [3.314, 5.68, 3.952], [10.132, 3.669, 1.287], [8.967, 8.845, 4.601], [0.433, 7.125, 5.332], [8.005, 7.083, 6.769], [5.385, 1.842, 8.696], [3.052, 8.22, 5.196], [10.018, 7.155, 2.389], [2.922, 0.533, 7.943], [3.837, 1.454, 0.119], [1.423, 8.039, 0.031], [10.354, 9.077, 9.146], [5.798, 6.479, 2.341], [7.763, 2.621, 8.177], [0.15, 0.768, 8.29], [5.392, 7.242, 8.127], [3.214, 8.476, 8.323], [0.669, 9.581, 6.403], [7.465, 5.368, 8.76], [4.83, 9.496, 6.462], [5.43, 6.713, 5.69], [0.876, 2.565, 3.468], [4.056, 8.119, 0.693], [10.279, 9.414, 0.977], [4.969, 4.593, 7.693], [4.434, 0.797, 3.873], [9.655, 1.398, 4.443], [5.948, 10.248, 1.637], [9.402, 3.738, 3.717], [5.88, 4.546, 0.16], [8.492, 6.05, 4.094], [2.717, 2.811, 1.948], [0.469, 9.389, 3.355], [3.394, 5.085, 1.483], [2.271, 0.216, 2.363], [8.909, 0.597, 9.733], [1.276, 4.403, 5.164], [8.158, 5.316, 1.337], [4.87, 8.442, 3.43], [9.763, 4.122, 9.194], [2.878, 6.214, 6.947], [5.426, 2.478, 2.064], [7.043, 1.623, 3.896], [7.205, 4.416, 6.511], [3.437, 6.355, 9.8], [2.536, 10.541, 5.014], [5.554, 2.202, 5.988], [5.713, 4.383, 4.111], [1.65, 10.52, 10.701], [5.081, 9.847, 9.59], [9.87, 5.009, 6.252], [6.488, 10.043, 4.696], [6.292, 7.418, 10.601], [0.007, 1.117, 1.356], [0.974, 5.664, 10.651], [8.053, 2.015, 1.351], [8.406, 0.185, 6.647], [2.217, 7.833, 2.302], [0.849, 5.209, 2.623], [1.289, 1.773, 5.726], [9.776, 2.645, 6.865], [0.214, 6.648, 7.983], [3.541, 3.693, 9.815], [8.595, 10.74, 2.757]], "Ti": [[2.08, 1.419, 0.767], [10.52, 10.568, 10.101], [0.257, 3.964, 10.449], [5.368, 2.638, 4.213], [6.011, 3.036, 7.466], [9.34, 8.898, 2.481], [8.752, 4.218, 7.675], [2.545, 6.751, 0.811], [4.541, 8.093, 9.597], [1.416, 0.408, 6.998], [3.984, 7.82, 6.86], [1.405, 9.327, 1.628], [2.27, 4.359, 3.204], [1.177, 5.572, 6.714], [9.019, 1.212, 8.02], [3.324, 5.004, 8.555], [7.282, 5.881, 10.529], [6.426, 6.025, 7.108], [5.036, 6.083, 3.946], [4.227, 0.628, 9.238], [6.682, 1.092, 2.13], [1.295, 8.775, 4.926]]}}, "run_times": ["melt and quench on the learned potential PET-MAD-S 1.6 (with VASP's single points, to correct its pressure), 6 runs (98 to 101 atoms): 5,033 to 6,999 s each on 4 vCPUs (AMD EPYC, Intel Xeon).", "r²SCAN+rVV10 relaxation in VASP, 6 runs (98 to 101 atoms): 640 to 1,915 s each on 16 vCPUs (AMD EPYC).", "r²SCAN response to a field in VASP, 4 runs (98 to 101 atoms): 1,493 to 2,691 s each on 16 vCPUs (AMD EPYC, Intel Xeon).", "r²SCAN response to a field in VASP (again, by damped steps, as the Born charges had missed their sum rule) (98 atoms): 2,204 s on 16 vCPUs (Intel Xeon).", "r²SCAN+rVV10 force constants in VASP, 4 runs (98 to 101 atoms): 825 to 1,284 s each on 16 vCPUs (AMD EPYC).", "r²SCAN+rVV10 elastic constants in VASP, 6 runs (98 to 101 atoms): 1,148 to 2,426 s each on 16 vCPUs (AMD EPYC).", "HSE06 levels in VASP, 4 runs (98 to 101 atoms): 238 to 337 s each on 16 vCPUs (AMD EPYC, Intel Xeon).", "r²SCAN optical spectrum in VASP, 4 runs (98 to 101 atoms): 577 to 1,075 s each on 16 vCPUs (AMD EPYC, Intel Xeon)."]}